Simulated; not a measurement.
{"material": "amorphous SiO₂/largely crystalline HfO₂ with an oxide layer of 50% Gd and 50% P", "family": "dipole layers between amorphous silica and largely crystalline hafnia", "design": {"dopant": "P", "codopant": "Gd", "share": 50}, "added_cations_1e14_per_cm2": {"Gd": 3.63, "P": 3.63}, "method": "Learned potentials made this structure. NEP89 quenched the two films, and PET-MAD relaxed them, and then, with every mass set to 25 u, melted the middle of the stack at 5000 K, held it at 3200 K for 4.5 ps, cooled it to 1400 K in 9 ps and then to 100 K, and relaxed it. r²SCAN in VASP at 420 eV (PAW, Γ point, dipole correction) then relaxed it for up to 12 steps, towards 0.12 eV/Å. Atoms tagged 0 stayed where the potentials put them, and those tagged 2 moved as one body. A threshold shift is the vacuum step of a blank, which is the same stack with a layer of HfO₂, less this stack's. The learned potential is poor for open 4f shells, so it melted Y in place of Gd, and only the DFT relaxation tells the two apart. There Gd is trivalent, with its 4f electrons held in the core, so their levels are left out of the gap. In trials with P alone, no chain of bonds joined the silica to the hafnia in 3 of 16 cells. The shift of such a cell is that of two separate faces with the oxide between them, and not of a bonded gate stack. Our DFT code has no PAW file of Eu, Gd or Yb with 4f in the core, so VASP calculated these cells. The undoped ones are our DFT code's.", "check_against_measurements": "This method missed its check: for six elements, differences between mean shifts were 0.32 V off, where 0.25 was allowed and predicting no change gives 0.44. That supports a large change's direction, and not its size. The other quantities are unchecked. Measured with Gd alone, in other stacks: about −0.35 V from a cap of unknown dose, though +0.11 V without the gate's silicon overlayer (Caraveo-Frescas et al., Applied Physics Letters, 2012). No measured shift was compared for P.", "limits": "There is no silicon channel, gate metal or fixed charge, and the layer was put at the interface by hand. The potentials have no explicit long-range electrostatics. PET-MAD's energies favour large dipoles more than r²SCAN's do, so it probably exaggerates differences between layers. The slab's free faces can set its gap. The melt's height is fixed by an assumed volume for each oxide, which the added thickness mostly repeats.", "note": "This is one small glass. Its step scatters from glass to glass by 0.6 to 1.2 V, depending on the layer, so only the mean of many is a prediction. A state's shares are of its weight inside VASP's PAW spheres, and another division would give other shares.", "zero_of_the_shifts": "The blank only adds HfO₂ to HfO₂, which should shift nothing, yet its vacuum step lies 0.26 ± 0.05 V from that of the stack with no layer, for an unknown cause. So the zero of these shifts is unsure by about that much, and those from the blank were mostly more negative than the measured ones.", "threshold_shift_of_all_cells_V": {"mean": -0.364, "standard_error": 0.089, "cells": 127, "mean_from_the_stack_with_no_layer": -0.092}, "r2SCAN": {"vacuum_step_hafnia_less_silica_eV": -0.695, "slab_gap_eV": 3.717, "highest_filled_state_shares": {"O": 0.94, "Si": 0.0, "Hf": 0.0, "Gd": 0.06, "P": 0.0}, "lowest_empty_state_shares": {"O": 0.55, "Si": 0.25, "Hf": 0.0, "Gd": 0.2, "P": 0.01}, "threshold_shift_V": -0.45, "largest_force_left_eV_per_angstrom": 0.458, "dopants": {"Gd": {"effective_coordination_number": 4.46, "oxygen_bond_angstrom": 2.247, "share_of_its_oxygens_on_Si": 0.41, "share_of_its_oxygens_on_Hf": 0.47}, "P": {"effective_coordination_number": 3.9, "oxygen_bond_angstrom": 1.535, "share_of_its_oxygens_on_Si": 0.25, "share_of_its_oxygens_on_Hf": 0.5}}, "Si_O_Si_bridges": 41, "oxygens_on_one_Si": 13, "O_O_bonds": 0}, "structure_from_the_learned_potentials": {"cell_angstrom": [10.5, 10.5, 30.0], "elements": "O O O O O O O O O Si O O Si Si O Si Si Si O O O O O O O Si O O O O O Si O O O O O O O O O O Si Si Si O Si O O O Si O O O Si Si O O Si Si Si O Si O Si Si O O Si O Si Si O Hf O O Hf Hf Hf O O Hf Hf O O O O Hf O O O O Hf Hf Hf Hf Hf O O O O Hf Hf O O O Hf O Hf O O O Hf Hf O O Hf O O Hf O Hf O O O Hf Hf O O O O O O Hf O O O O O O O O O O O O O O O O Gd P P P O O O O O O Gd P Gd O Gd O O O", "tags": "011011101101010001010010001001110010000111001101111111010001000001001111211122121221111211221111112221122222122211212222221212211111221222121111111111111111111111111111", "positions_angstrom": [[2.528, 2.356, 7.861], [0.822, 7.47, 12.748], [8.825, 0.269, 10.656], [9.384, 2.866, 5.588], [3.32, 4.414, 11.019], [9.136, 1.553, 16.341], [6.284, 6.143, 12.831], [5.701, 1.542, 8.246], [4.488, 1.82, 10.516], [9.743, 7.36, 12.162], [9.777, 0.232, 5.858], [8.9, 8.686, 18.538], [1.121, 2.605, 8.635], [7.982, 1.271, 17.408], [4.651, 5.591, 5.318], [5.046, 5.304, 8.472], [5.757, 1.38, 6.633], [8.94, 9.302, 9.881], [10.267, 6.33, 7.674], [9.096, 2.926, 11.678], [6.161, 8.542, 7.976], [0.676, 4.146, 8.478], [5.093, 8.948, 10.488], [8.3, 8.687, 6.306], [2.06, 7.514, 8.459], [2.782, 2.344, 6.242], [2.696, 2.376, 12.428], [6.246, 7.569, 5.533], [6.214, 5.723, 7.441], [8.04, 5.828, 14.804], [9.901, 8.281, 10.779], [9.749, 4.411, 11.402], [2.756, 3.814, 5.554], [6.211, 10.37, 6.159], [7.064, 2.216, 10.321], [10.495, 1.789, 7.793], [9.468, 9.701, 8.312], [2.093, 6.323, 6.149], [4.251, 1.66, 6.02], [2.978, 9.957, 7.512], [1.464, 2.337, 10.18], [2.558, 9.43, 10.204], [6.706, 8.83, 6.479], [8.045, 3.649, 6.174], [3.739, 9.231, 11.305], [3.914, 0.003, 12.287], [3.29, 5.213, 6.137], [6.506, 8.112, 14.565], [10.277, 8.257, 16.382], [5.226, 6.604, 9.521], [4.053, 1.591, 12.045], [5.494, 4.001, 9.324], [7.557, 8.413, 9.978], [8.533, 7.87, 13.062], [1.117, 7.121, 7.188], [8.167, 1.621, 11.307], [1.428, 1.684, 5.593], [7.371, 4.934, 5.346], [9.78, 4.975, 8.44], [2.102, 3.403, 11.267], [6.162, 5.963, 5.835], [6.855, 2.518, 6.198], [9.676, 9.382, 6.742], [8.59, 4.231, 7.614], [10.389, 1.69, 6.162], [2.56, 9.047, 8.643], [3.717, 4.89, 7.667], [0.492, 8.458, 6.496], [6.038, 8.056, 9.494], [9.273, 4.964, 9.949], [5.662, 2.418, 9.565], [7.341, 6.939, 13.858], [3.551, 9.126, 24.682], [3.425, 4.397, 19.327], [0.064, 0.504, 21.084], [3.642, 5.647, 21.009], [1.802, 2.725, 24.252], [1.803, 7.974, 24.249], [0.217, 4.62, 18.901], [7.054, 6.685, 24.618], [3.352, 2.915, 20.826], [3.552, 5.31, 23.151], [5.303, 7.973, 24.25], [7.027, 10.444, 17.207], [10.37, 2.808, 19.976], [5.871, 0.604, 14.626], [7.399, 2.761, 17.733], [0.056, 0.061, 23.151], [10.47, 8.006, 20.766], [2.036, 0.61, 18.845], [0.05, 3.876, 24.675], [5.301, 9.441, 22.862], [1.732, 9.164, 16.311], [5.158, 1.853, 20.602], [5.33, 7.111, 20.549], [1.718, 1.692, 20.476], [6.867, 4.241, 19.242], [7.263, 8.001, 20.563], [0.053, 6.686, 24.618], [3.554, 1.436, 24.624], [1.803, 4.19, 22.86], [7.124, 9.657, 19.296], [3.682, 9.808, 19.147], [8.805, 9.444, 22.858], [1.805, 1.463, 22.67], [8.806, 6.715, 22.664], [8.802, 2.723, 24.244], [0.053, 9.128, 24.676], [8.885, 1.634, 20.639], [7.05, 3.874, 24.671], [5.299, 1.462, 22.664], [7.054, 1.434, 24.615], [8.937, 6.78, 20.504], [1.684, 7.07, 20.614], [5.302, 6.712, 22.666], [10.037, 6.625, 18.384], [5.301, 2.724, 24.245], [8.802, 4.193, 22.857], [8.808, 1.465, 22.662], [0.052, 5.309, 23.15], [1.805, 6.712, 22.666], [7.053, 0.058, 23.149], [5.328, 0.505, 19.157], [3.553, 3.877, 24.677], [5.092, 3.266, 19.139], [7.052, 5.31, 23.149], [3.553, 0.059, 23.155], [0.143, 5.479, 21.001], [1.874, 3.242, 18.723], [5.45, 8.552, 18.97], [3.395, 8.188, 20.385], [3.521, 0.373, 21.003], [1.805, 9.438, 22.858], [8.804, 7.976, 24.246], [7.18, 0.214, 21.019], [3.552, 6.685, 24.621], [0.053, 1.435, 24.621], [5.3, 4.191, 22.855], [1.913, 5.824, 19.037], [7.053, 9.126, 24.675], [7.124, 2.764, 20.617], [6.804, 5.543, 20.953], [7.078, 2.888, 14.49], [1.068, 8.63, 18.329], [0.812, 4.239, 11.739], [2.331, 8.293, 14.542], [7.406, 1.137, 12.695], [5.194, 5.874, 18.91], [6.549, 5.076, 17.159], [8.709, 4.96, 19.353], [4.568, 5.016, 12.689], [6.453, 1.708, 13.814], [5.15, 5.746, 17.275], [10.161, 8.076, 17.899], [2.786, 6.008, 13.563], [3.551, 9.44, 17.101], [8.646, 0.765, 18.847], [1.354, 0.442, 15.893], [3.263, 7.97, 12.231], [9.423, 5.759, 12.216], [5.601, 9.223, 16.018], [2.26, 7.399, 13.318], [0.632, 1.837, 17.282], [10.269, 3.943, 17.077], [8.279, 4.074, 15.997], [5.206, 2.376, 12.968], [5.036, 7.054, 16.583], [3.969, 4.801, 17.152]]}, "structure_after_r2SCAN": {"cell_angstrom": [10.5, 10.5, 30.0], "elements": "O O O O O O O O O Si O O Si Si O Si Si Si O O O O O O O Si O O O O O Si O O O O O O O O O O Si Si Si O Si O O O Si O O O Si Si O O Si Si Si O Si O Si Si O O Si O Si Si O Hf O O Hf Hf Hf O O Hf Hf O O O O Hf O O O O Hf Hf Hf Hf Hf O O O O Hf Hf O O O Hf O Hf O O O Hf Hf O O Hf O O Hf O Hf O O O Hf Hf O O O O O O Hf O O O O O O O O O O O O O O O O Gd P P P O O O O O O Gd P Gd O Gd O O O", "tags": "011011101101010001010010001001110010000111001101111111010001000001001111211122121221111211221111112221122222122211212222221212211111221222121111111111111111111111111111", "positions_angstrom": [[2.528, 2.356, 7.861], [0.707, 7.53, 12.798], [8.762, 0.317, 10.662], [9.384, 2.866, 5.588], [3.258, 4.464, 11.091], [8.89, 1.997, 16.187], [6.097, 6.543, 12.68], [5.701, 1.542, 8.246], [4.343, 1.844, 10.428], [9.663, 7.45, 12.155], [9.777, 0.232, 5.858], [8.552, 8.902, 18.429], [1.121, 2.605, 8.635], [7.783, 1.687, 17.299], [4.651, 5.591, 5.318], [5.046, 5.304, 8.472], [5.757, 1.38, 6.633], [8.917, 9.346, 9.886], [10.267, 6.33, 7.674], [9.028, 3.006, 11.607], [6.161, 8.542, 7.976], [0.676, 4.146, 8.478], [5.047, 8.93, 10.492], [8.3, 8.687, 6.306], [2.06, 7.514, 8.459], [2.782, 2.344, 6.242], [2.586, 2.369, 12.418], [6.246, 7.569, 5.533], [6.214, 5.723, 7.441], [7.763, 6.221, 14.717], [9.895, 8.33, 10.752], [9.681, 4.5, 11.405], [2.756, 3.814, 5.554], [6.211, 10.37, 6.159], [6.95, 2.191, 10.37], [10.495, 1.789, 7.793], [9.468, 9.701, 8.312], [2.093, 6.323, 6.149], [4.251, 1.66, 6.02], [3.175, 9.836, 7.441], [1.418, 2.381, 10.189], [2.567, 9.51, 10.134], [6.706, 8.83, 6.479], [8.045, 3.649, 6.174], [3.7, 9.287, 11.292], [3.905, 0.066, 12.255], [3.29, 5.213, 6.137], [6.331, 8.554, 14.402], [9.894, 8.932, 16.15], [5.217, 6.61, 9.505], [3.966, 1.657, 11.984], [5.47, 4.001, 9.318], [7.536, 8.454, 9.978], [8.422, 8.079, 12.933], [1.117, 7.121, 7.188], [8.113, 1.674, 11.325], [1.428, 1.684, 5.593], [7.371, 4.934, 5.346], [9.78, 4.975, 8.44], [2.026, 3.453, 11.299], [6.162, 5.963, 5.835], [6.855, 2.518, 6.198], [9.676, 9.382, 6.742], [8.59, 4.231, 7.614], [10.389, 1.69, 6.162], [2.636, 9.027, 8.605], [3.717, 4.89, 7.667], [0.492, 8.458, 6.496], [6.023, 8.07, 9.504], [9.264, 5.057, 9.936], [5.588, 2.417, 9.564], [7.128, 7.331, 13.739], [3.28, 9.715, 24.489], [3.168, 4.892, 19.206], [-0.181, 1.073, 20.908], [3.397, 6.194, 20.84], [1.532, 3.315, 24.059], [1.532, 8.564, 24.057], [-0.05, 5.166, 18.707], [6.783, 7.274, 24.426], [3.113, 3.432, 20.67], [3.281, 5.9, 22.959], [5.032, 8.563, 24.058], [6.818, 10.87, 17.106], [10.04, 3.354, 19.766], [5.718, 0.976, 14.632], [7.222, 3.173, 17.695], [-0.215, 0.65, 22.958], [10.206, 8.549, 20.514], [1.801, 1.136, 18.681], [-0.221, 4.465, 24.483], [5.03, 10.03, 22.67], [1.443, 9.644, 16.115], [4.924, 2.357, 20.424], [5.037, 7.626, 20.359], [1.462, 2.242, 20.3], [6.641, 4.759, 19.12], [6.941, 8.558, 20.461], [-0.218, 7.276, 24.425], [3.283, 2.025, 24.432], [1.532, 4.779, 22.667], [6.842, 10.15, 19.163], [3.41, 10.332, 18.97], [8.534, 10.034, 22.666], [1.534, 2.052, 22.477], [8.535, 7.305, 22.471], [8.532, 3.313, 24.052], [-0.218, 9.717, 24.483], [8.629, 2.142, 20.449], [6.779, 4.464, 24.478], [5.028, 2.051, 22.471], [6.783, 2.024, 24.422], [8.642, 7.379, 20.318], [1.407, 7.594, 20.435], [5.032, 7.302, 22.474], [9.972, 7.052, 17.887], [5.03, 3.314, 24.052], [8.531, 4.782, 22.664], [8.537, 2.054, 22.47], [-0.219, 5.899, 22.957], [1.534, 7.301, 22.474], [6.782, 0.647, 22.956], [5.062, 1.0, 18.979], [3.282, 4.466, 24.485], [4.869, 3.801, 19.026], [6.781, 5.899, 22.957], [3.282, 0.648, 22.963], [-0.16, 6.059, 20.8], [1.606, 3.75, 18.626], [5.194, 9.042, 18.75], [3.115, 8.705, 20.168], [3.258, 0.914, 20.819], [1.534, 10.028, 22.665], [8.533, 8.566, 24.054], [6.876, 0.785, 20.836], [3.281, 7.274, 24.429], [-0.218, 2.024, 24.429], [5.029, 4.78, 22.663], [1.67, 6.31, 18.917], [6.782, 9.715, 24.482], [6.908, 3.308, 20.465], [6.533, 6.09, 20.768], [6.873, 3.265, 14.302], [0.712, 9.209, 18.091], [0.739, 4.299, 11.757], [2.165, 8.564, 14.495], [7.381, 1.307, 12.764], [4.933, 6.374, 18.726], [6.226, 5.412, 17.0], [8.431, 5.638, 19.084], [4.51, 5.197, 12.753], [6.346, 1.977, 13.74], [4.865, 6.132, 17.126], [9.861, 8.54, 17.637], [2.714, 6.206, 13.661], [3.232, 9.854, 16.964], [8.468, 1.122, 18.71], [1.212, 0.932, 15.633], [3.106, 8.082, 12.211], [9.323, 5.846, 12.22], [5.371, 9.581, 15.96], [2.146, 7.566, 13.355], [0.447, 2.309, 17.096], [10.074, 4.389, 16.913], [8.069, 4.469, 15.892], [5.142, 2.52, 12.789], [4.774, 7.395, 16.359], [3.661, 5.217, 17.05]]}, "run_times": ["melt and quench of 2 cells with the learned potential PET-MAD, 64 runs (168 atoms): 2,026 to 5,715 s each on 4 vCPUs (AMD EPYC, Intel Xeon).", "r²SCAN relaxation in VASP, 127 runs (168 atoms): 1,042 to 12,945 s each on 16 vCPUs (AMD EPYC, Intel Xeon).", "HSE06 single point in VASP, 4 runs (168 atoms): 2,112 to 3,821 s each on 16 vCPUs (AMD EPYC)."]}